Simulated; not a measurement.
{"title": "Cl₂ breaking the last Ge–Si back bond of (*Si)GeCl₃, on Si(100)-(2×1), with one Cl on each dimer atom (after 2 Cl₂)", "sort": "cleavage of the last back bond", "process": "chemical etching, by neutral molecules or atoms in a vacuum, with no ions, light or solvent", "equation": "(*Si)GeCl₃ + Cl₂(g) → *SiCl + GeCl₄(g)", "notation": "A star marks an atom that is bound to the rest of the solid, a dot a dangling bond, and (g) one molecule or atom in the gas.", "surface": "Si(100)-(2×1), with one Cl on each dimer atom. Ge took the place of the reacting Si atom. The surface had already been through (*Si)₂(*SiCl)GeCl + Cl₂(g) → (*Si)₂GeCl₂ + *SiCl₂. Then came (*Si)₂GeCl₂ + Cl₂(g) → (*Si)GeCl₃ + *SiCl. Each earlier step gave the lowest such product that a search found, whatever its barrier.", "molecules": ["Cl₂, chlorine"], "series": [{"series": "A molecule breaks one of a surface atom's bonds (the proton's relay: none; the surface: Si(100)-(2×1), with one Cl on each dimer atom; the site: 1; the bond: to *Si (a back bond); the atom's end groups: Cl₃; the atom's bonds to the solid: 1; the earlier steps: 2 × Cl₂; the reacting element: Ge)", "what_changes": "the etchant", "here": "Cl₂"}, {"series": "A molecule breaks one of a surface atom's bonds (the etchant: Cl₂; the proton's relay: none; the surface: Si(100)-(2×1), with one Cl on each dimer atom; the site: 1; the bond: to *Si (a back bond); the atom's end groups: Cl₃; the atom's bonds to the solid: 1; the earlier steps: 2 × Cl₂)", "what_changes": "the reacting element", "here": "Ge"}, {"series": "A molecule breaks one of a surface atom's bonds (the etchant: Cl₂; the proton's relay: none; the surface: Si(100)-(2×1), with one Cl on each dimer atom; the site: 1; the atom's end groups at first: Cl; the reacting element: Ge; the kind of bond: one to the solid; the earlier steps' gas: Cl₂)", "what_changes": "the number of earlier steps on that atom, and where an atom has unlike bonds the one that breaks", "here": "2, (*Si)GeCl₃, bond to *Si (a back bond)"}, {"series": "A molecule breaks one of a surface atom's bonds (the etchant: X₂; the proton's relay: none; the surface: Si(100)-(2×1), with one X on each dimer atom; the site: 1; the bond: to *Si (a back bond); the atom's end groups: X₃; the atom's bonds to the solid: 1; the earlier steps: 2 × X₂; the reacting element: Ge)", "what_changes": "the halogen X", "here": "Cl"}], "method": {"slab": "The slab was cut from the bulk crystal, with 7 atomic layers and an H-capped back. The lowest 2 layers and their H are held. For this record DFT relaxed all but the 32 held atoms of the slab's 84 (GeSi₅₅H₁₆Cl₁₂), in a periodic cell of 10.87 by 10.87 Å at 90° (1.18 nm²) that is 25 Å high.", "dft": "Plane-wave PAW DFT, with a cutoff of 510 eV (around which the plane waves fade out), a 2×2 mesh of k-points shifted from Γ by 0.5 and 0.5 of a step, Gaussian smearing of 0.01 eV and a dipole correction. Each gas is one molecule in a box, at the same cutoff. Structures were converged on r²SCAN+rVV10's own forces, to 0.03 eV/Å unless a doubt says otherwise, by our optimiser, in which a learned potential only chooses the next point. Each energy is then a single point with a search for lower electronic states, magnetic ones included. The values in HSE06-D3(BJ), rev-vdW-DF2, RPBE and ωB97M-V are such single points on r²SCAN+rVV10's structures, and not those methods' own minima or saddles. RPBE has no dispersion term, so can put a state that dispersion binds, as it does a large adsorbed molecule, far too high.", "search": "Paths were searched with the potential PET-MAD (PET-MAD-S 1.6, learned from r²SCAN without spin), with D3(BJ) added. From 1 choice of reacting atoms it relaxed 80 poses with the bonds half made, tried to climb from 8 of them to saddles, and drove the bonds from 26 other starts, and found 0 paths. A path, or another reaction altogether, may exist. Beside those counts, a second search from 29 new starts, with another learned potential, offered DFT no further path. Paths that begin after some other reaction were refused. The lowest product was also sought by a second search, from new starts. A further try sought open lines along which to lead the etchant to the bond, but none looked promising in PET-MAD, so DFT followed none.", "zero_point_terms": "They are harmonic, from the vibrations of 10 atoms at and around the reacting bonds, with all the others held.", "warnings": "The optimiser's points go through the program's interface for dynamics, which can warn of a trajectory's energy whenever the search jumps to an unrelated structure. A real change of electronic state at a given structure shows against its single point, and is then listed as a doubt."}, "known_errors": ["Where 17 saddles from the same search were set against experiments, mostly for small molecules on silicon and metals, r²SCAN+rVV10's energy from the gas was off by 0.38 eV on average (70% of their mean size), and too low in 16. Against seven measured activation energies of eliminations from silanes, halodisilanes and germanes in the gas, r²SCAN+rVV10 with zero-point terms was off by 0.18 eV on average (8%), and missed our mark on the changes between like reactions (0.28 eV off, or about 100% of their mean size). On those molecules ωB97M-V (7%) and CCSD(T) (5%) met our marks. The highest step of one atom's removal didn't predict the measured activation energies of eight whole etches of Si and SiO₂, and missed our mark. Three of those, all by halogens or their atoms, had a stage for which no path to a stable product was found, and the other five were off by 0.8 eV on average (about 80%).", "In a random 44 steps with a whole barrier, a harder search from another seed moved that by a mean 0.04 eV (3%), and lowered no highest saddle by over 0.05 eV, but in two it found only a barrier 0.3 or 0.5 eV (5 or 48%) higher. Of eight with a partial or stray path, it lowered one by 1.05 eV (75% of those barriers' mean). Of 11 with no barrier, it gave a saddle in one. ", "Energies are electronic ones, extrapolated to no smearing, with no zero-point, thermal or entropy terms and no spin–orbit coupling. They hold for this slab and coverage, and the slab's size wasn't varied for this case.", "A surface that earlier steps prepared may not be in its lowest form. ", "The earlier steps leave the group in a pit, where its neighbours' new atoms can press on it, and its leaving relieves that strain. "], "doubts": ["In this step both of the molecule's halves form new bonds. A step in which one atom is taken and the rest escapes as a radical wasn't searched, and may be easier.", "Some of these results are doubtful; see the notes after them."], "reacting_bonds": {"mechanism_searched": "The reacting Ge atom gains Cl, and the Si atom from which it parts gains Cl.", "where_the_product's_search_began": "directly", "bonds_to_form": ["Ge49–Cl85", "Si41–Cl86"], "bonds_to_break": ["Cl85–Cl86", "Ge49–Si41"]}, "outcome": "No path for this step was found, so the barrier is unknown. The search ended thus: “The search with the potential found no path.” The product is the lowest that a separate search with the potential found, relaxed by DFT.", "values": [{"quantity": "barrier", "definition": "No path was found.", "eV": null}, {"quantity": "reaction energy", "definition": "The energy of the products apart less that of the reactants apart. It's negative where the step releases energy.", "eV": {"r²SCAN+rVV10": -3.75, "HSE06-D3(BJ)": -3.54, "rev-vdW-DF2": -3.41, "RPBE": -4.61, "ωB97M-V": -3.63}, "agreement": "The slab's 4 methods with dispersion agree on the sign, and span 0.34 eV, or 9% of r²SCAN+rVV10's value. RPBE, without dispersion, has the same sign as r²SCAN+rVV10.", "zero_point_term_to_add_eV": {"r²SCAN+rVV10": 0.04}}], "states": {"about": "All of these are r²SCAN+rVV10's, unless a key names another method. An atom's number is its place in the cell, and a bonded neighbour is any atom within about 1.3 times the sum of the covalent radii, which at a saddle can be a mere contact. Bader's charges are left out where their basins were doubtful, and on a slab with covalent bonds between like atoms, where their signs can mislead. Löwdin's are on another scale, and are too positive by the electrons that their orbitals miss, as their mean shows. A slab's gap and edges are those of the whole thin slab at its k-points, surface states and underside included, so they aren't the material's own. Those points omit Γ, so they can overstate even the slab's gap, and serve only to compare states. Where a molecule has no bound empty level, its LUMO is a state of its box. The dipole is the whole cell's, and is positive where its positive end is on top.", "in_order": [{"state": "the surface before the step", "is": "a minimum", "lengths_Å": {"Ge49–Si41": 2.54}, "bonded_neighbours_Å": {"Si41": "Si50 2.38, Si37 2.41, Si34 2.45, Ge49 2.54", "Ge49": "Cl73 2.17, Cl83 2.18, Cl81 2.18, Si41 2.54"}, "loewdin_charges_e": {"Si41": 0.07, "Ge49": 0.7, "mean of all atoms": 0.04}, "gap_eV": {"r²SCAN+rVV10": 1.6, "HSE06-D3(BJ)": 2.07}, "band_edges_from_the_vacuum_eV": {"r²SCAN+rVV10": {"highest_filled": -6.54, "lowest_empty": -4.94}, "HSE06-D3(BJ)": {"highest_filled": -6.86, "lowest_empty": -4.79}}, "dipole_e_Å": -0.86}, {"state": "the arriving gas", "is": "a molecule of Cl₂", "lengths_Å": {"Cl85–Cl86": 1.99}, "bonded_neighbours_Å": {"Cl85": "Cl86 1.99", "Cl86": "Cl85 1.99"}, "loewdin_charges_e": {"Cl85": 0.05, "Cl86": 0.05, "mean of all atoms": 0.05}, "homo_lumo_gap_eV": {"r²SCAN+rVV10": 3.47, "HSE06-D3(BJ)": 4.75}}, {"state": "the surface after the step", "is": "a minimum", "lengths_Å": {"Si41–Cl86": 2.06}, "bonded_neighbours_Å": {"Si41": "Cl86 2.06, Si37 2.32, Si50 2.32, Si34 2.34", "Cl86": "Si41 2.06"}, "loewdin_charges_e": {"Si41": 0.32, "Cl86": -0.19, "mean of all atoms": 0.04}, "gap_eV": {"r²SCAN+rVV10": 1.57, "HSE06-D3(BJ)": 2.04}, "band_edges_from_the_vacuum_eV": {"r²SCAN+rVV10": {"highest_filled": -6.24, "lowest_empty": -4.67}, "HSE06-D3(BJ)": {"highest_filled": -6.58, "lowest_empty": -4.54}}, "dipole_e_Å": -0.69}, {"state": "the leaving gas", "is": "a molecule of GeCl₄", "lengths_Å": {"Ge49–Cl85": 2.11}, "bonded_neighbours_Å": {"Ge49": "Cl85 2.11, Cl73 2.11, Cl81 2.11, Cl83 2.12", "Cl85": "Ge49 2.11"}, "loewdin_charges_e": {"Ge49": 1.06, "Cl85": -0.19, "mean of all atoms": 0.06}, "homo_lumo_gap_eV": {"r²SCAN+rVV10": 5.29, "HSE06-D3(BJ)": 6.33}}]}, "structures": {"about": "Positions in Å of the reacting groups and the atoms that hold them, with the vacuum along +z. The minima and saddles are r²SCAN+rVV10's. The slab is periodic in its plane, so two bonded atoms may be printed a cell apart.", "the surface before the step": "Si34 2.78 8.10 12.62; Si37 5.39 5.46 12.44; Si41 4.29 6.85 14.08; Ge49 3.63 6.30 16.47; Si50 6.27 7.76 15.02; Cl73 3.21 8.41 16.78; Cl81 5.47 5.69 17.48; Cl83 2.25 5.53 17.96", "the surface after the step": "Si34 2.73 8.15 12.38; Si37 5.49 5.43 12.20; Si41 4.34 6.91 13.55; Si50 6.04 7.75 14.89; Cl86 3.57 5.68 15.01"}, "notes_on_the_results": {"doubts": ["The layer is crowded, with a Cl of the reacting atom 3.00 Å from another atom's, and the energies include that strain or its relief."]}, "run_times": ["r²SCAN+rVV10 relaxation, with the learned potential PET-MAD choosing the steps, 15 runs (80 to 86 atoms): 30 to 146 s each on 16 vCPUs (AMD EPYC, Intel Xeon).", "r²SCAN+rVV10 single point, with a search for lower electronic states, 15 runs (80 to 86 atoms): 68 to 208 s each on 16 vCPUs (AMD EPYC, Intel Xeon).", "search for the lowest product with the learned potential PET-MAD and D3(BJ), 4 runs (82 to 86 atoms): 172 to 344 s each on 16 vCPUs (AMD EPYC, Intel Xeon).", "r²SCAN+rVV10 relaxation of a molecule in the DFT code, with the learned potential PET-MAD choosing the steps, 3 runs (2 to 5 atoms): 10 to 24 s each on 8 vCPUs (AMD EPYC).", "r²SCAN+rVV10 single point of a molecule in the DFT code, with a search for lower electronic states, 3 runs (2 to 5 atoms): 13 to 33 s each on 8 vCPUs (AMD EPYC).", "relaxations with the learned potential PET-MAD and D3(BJ) (84 atoms): 343 s on 8 vCPUs (AMD EPYC).", "search for the step's paths with the learned potential PET-MAD and D3(BJ), 2 runs (86 atoms): 3,222 to 4,791 s each on 16 vCPUs (AMD EPYC, Intel Xeon).", "starts for a second search with the learned potential PET-MAD and D3(BJ), 2 runs (86 atoms): 379 to 437 s each on 8 vCPUs (AMD EPYC).", "searches for saddles and their ends with a learned potential, and not DFT, 2 runs (86 atoms): 220 to 272 s each on one shared H100.", "first guesses at the step's saddles with the learned potential PET-MAD and D3(BJ) (86 atoms): 341 s on 16 vCPUs (AMD EPYC).", "relaxations with a learned potential, and not DFT (81 atoms): 14 s on one shared H100.", "checks of the proposed structures with the learned potential PET-MAD and D3(BJ) (86 atoms): 35 s on 8 vCPUs (AMD EPYC).", "rev-vdW-DF2 single point of a molecule in the DFT code, with a search for lower electronic states, 2 runs (2 to 5 atoms): 9 to 12 s each on 8 vCPUs (AMD EPYC).", "RPBE single point of a molecule in the DFT code, with a search for lower electronic states, 2 runs (2 to 5 atoms): 5 to 7 s each on 8 vCPUs (AMD EPYC).", "HSE06-D3(BJ) single point of a molecule in the DFT code, with a search for lower electronic states, 2 runs (2 to 5 atoms): 9 to 16 s each on 8 vCPUs (AMD EPYC).", "ωB97M-V single point of a molecule in the DFT code, with a search for lower electronic states, 2 runs (2 to 5 atoms): 19 to 30 s each on 8 vCPUs (AMD EPYC).", "rev-vdW-DF2 single point, with a search for lower electronic states, 5 runs (81 to 86 atoms): 48 to 126 s each on 16 vCPUs (AMD EPYC, Intel Xeon).", "RPBE single point, with a search for lower electronic states, 5 runs (81 to 86 atoms): 44 to 104 s each on 16 vCPUs (AMD EPYC, Intel Xeon).", "HSE06-D3(BJ) single point, with a search for lower electronic states, 4 runs (81 to 86 atoms): 14 to 20 s each on one H200.", "ωB97M-V single point, with a search for lower electronic states, 5 runs (81 to 86 atoms): 30 to 41 s each on one H200.", "r²SCAN+rVV10 force constants by finite differences in the DFT code, 5 runs (81 to 86 atoms): 349 to 819 s each on 16 vCPUs (AMD EPYC, Intel Xeon).", "r²SCAN+rVV10 force constants by finite differences in the DFT code, 2 runs (2 to 5 atoms): 23 to 77 s each on 8 vCPUs (AMD EPYC).", "r²SCAN+rVV10 search for saddles and their ends in the DFT code, with the learned potential PET-MAD choosing the steps (86 atoms): 1,133 s on 16 vCPUs (AMD EPYC).", "HSE06-D3(BJ) single point, with a search for lower electronic states (86 atoms): 18 s on one H100.", "search for open lines to the bond with the learned potential PET-MAD and D3(BJ) (86 atoms): 444 s on 16 vCPUs (AMD EPYC)."]}